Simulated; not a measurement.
{"formula": "Zr2Ru5GaSi2", "space_group": "P4/mbm", "property": "plasma frequency and Fermi velocity", "method": {"name": "r²SCAN", "program": "The DFT code and BoltzTraP2 26.3.1", "known_error": "In our tests on 28 metals, its plasma frequencies missed the measured ones by 13% in the median and were mostly too high, most of all in the magnets Fe and FeSn, at 1.7 and 2.6 times the measured."}, "notes": ["BoltzTraP2 interpolated the bands from 1215 irreducible k-points. The sums over the Fermi surface are at 300 K, without spin–orbit coupling. The plasma frequency is Drude's, unscreened. All electrons are taken to have one mean free path λ, which isn't calculated. Correlations that make electrons heavier are left out."], "values": {"plasma_frequency_eV": 2.45, "rms_fermi_velocity_1e5_m_per_s": 3.3, "resistivity_times_mean_free_path_1e-16_ohm_m2": 30.9, "lowest_plasma_frequency_eV": 1.51, "highest_plasma_frequency_eV": 3.67, "resistivity_times_mean_free_path_along_best_axis_1e-16_ohm_m2": 16.5, "resistivity_times_mean_free_path_along_worst_axis_1e-16_ohm_m2": 55.1}, "structure": {"cell": {"a": 9.694, "c": 3.19}, "sites": [["Zr", "4g", 0.1735, 0.6735, 0], ["Ru", "2c", 0, 0.5, 0.5], ["Ru", "8j", 0.0664, 0.2069, 0.5], ["Ga", "2a", 0, 0, 0], ["Si", "4g", 0.3721, 0.8721, 0]], "relaxed_in": "r²SCAN", "starting_structure": "a calculated one from the Alexandria database"}, "ground_state": {"method": "r²SCAN", "program": "dft", "energy_above_hull_meV_per_atom": 0, "magnetic_order": "none"}, "notes_on_the_results": {"notes": ["The plasma frequency is 1.51 eV in the ab plane and 3.67 along c, with a root mean square of 2.45. On their own k-mesh, these sums have 0.32 states per eV and atom at the Fermi level.", "The resistivity times λ is 55.1 × 10⁻¹⁶ Ω m² in the ab plane and 16.5 along c, with a harmonic mean of 30.9."]}, "run_times": {"this_property": ["r²SCAN single point with band energies, 10 runs (20 atoms, 144 k-points): from 25 s (bands at 42 k-points) to 97 s (bands at 320 k-points) on 16 vCPUs, summing to 9.5 min.", "BoltzTraP2, band interpolation and Boltzmann transport, 5 runs (20 atoms, 11 bands): from 3 s (42 irreducible k-points) to 14 s (1,215 irreducible k-points) on 4 vCPUs (AMD EPYC), summing to 29 s.", "Together these used 2.6 vCPU-hours."]}}